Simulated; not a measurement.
{"formula": "Zr5SiSb2", "space_group": "I4/mcm", "property": "optical response and colour of a metal", "method": {"name": "r²SCAN", "program": "dft", "known_error": "In our tests on 21 metals, its reflectance near 633 nm missed the measured one by 4 percentage points in the median, but by 19 to 28 in copper, TiN and AuAl₂, and in an earlier test by 38 in VN."}, "notes": ["The spectrum is that of independent particles, without local fields or spin–orbit coupling. The free electrons' damping isn't calculated, but taken as 0.1 eV. The transitions between bands are smeared by 0.1 eV, and their lifetimes, which would smooth peaks and dips, are left out.", "A reflectance is a flat surface's at normal incidence, and the colour is that of its mirror reflection in daylight. They and ε are means over polarisations. The film is free-standing and has that mean ε, and the sunlight is AM1.5G. The sphere is far smaller than the wavelength, and a value for a range is a mean over photon energy.", "The lowest plasmon is taken as the first energy at which ε₁ rises through zero with an ε₂ under 2, or under 5 if that zero is sharp. The strongest peak of energy loss can lie far higher. Over 8 eV ε₁ often grazes zero, so the plasmon can be many eV wide, and another zero could have counted. Its energy hasn't been tested against measurement."], "values": {"unscreened_plasma_energy_of_free_electrons_eV": 2.94, "least_unscreened_plasma_energy_over_polarisations_eV": 2.31, "polarisation_of_plasmon_and_onset": "along c", "lowest_plasmon_eV": 17.5, "interband_onset_eV": null, "reflectance_percent": {"450 nm": 43, "550 nm": 43, "633 nm": 49, "650 nm": 49}, "permittivity_at_633_nm": {"ε1": 1.2, "ε2": 16}, "interband_ε2": {"0.5 eV": 63, "0.75 eV": 49, "1 eV": 36, "1.25 eV": 28, "1.5 eV": 18, "2 eV": 16, "3 eV": 13, "5 eV": 11}, "colour_CIELAB": {"L*": 73, "a*": 4, "b*": 2, "C*": 5}, "sunlight_absorbed_by_an_opaque_piece_percent": 46, "daylight_through_a_10_nm_film_percent": 32, "width_of_hyperbolic_range_eV": 0.0, "absorption_of_a_small_sphere_in_water_um2_per_um3": {"400 to 700 nm": 15, "700 to 1350 nm": 6.5}, "mean_interband_ε2_from_800_to_2500_nm": 37}, "structure": {"cell": {"a": 11.082, "c": 5.47}, "sites": [["Zr", "4b", 0, 0.5, 0.25], ["Zr", "16k", 0.0745, 0.2078, 0], ["Si", "4a", 0, 0, 0.25], ["Sb", "8h", 0.1639, 0.6639, 0]], "relaxed_in": "r²SCAN", "starting_structure": "a guess, made by putting other elements into another crystal's structure, and relaxing or resizing it with learned potentials"}, "ground_state": {"method": "r²SCAN", "program": "dft", "energy_above_hull_meV_per_atom": 0, "magnetic_order": "none"}, "notes_on_the_results": {"notes": ["The free electrons' plasma energy is 2.94 eV (2.3 across c and 3.9 along c). The plasmon is given for light polarised along c, where the crystal conducts best. That polarisation's ε₁ first rises through zero at 1.68 eV, but with an ε₂ of 15 that is too damped to count as a plasmon. The lowest zero that is sharp, or has little loss, is the plasmon at 17.50 eV.", "Up to 8 eV, the mean ε₂ of the transitions between bands has a local peak of 12 at 6.6 eV. For light polarised along c, the ε₂ of the transitions between bands is already over 1 at 0.3 eV, the lowest energy that is looked at, so no onset is given. A clear window, in which it stays under 1 just above the plasmon, is looked for only where the plasmon lies under 5 eV.", "The absorption of a small sphere of it in water has no strong, clear peak between 0.5 and 5 eV, but rises to 43 μm² per μm³ by 5 eV. The sphere's plasmon needs ε₁ near −3.5 and a small ε₂.", "From 4.57 eV to 6.52 eV, ε₁ is negative for one polarisation and positive for another, and that is the widest of several such stretches. But to count as hyperbolic it has to be larger in size than ε₂ in both, and no such range is 0.05 eV wide. Within that stretch it comes nearest at 4.72 eV, where ε is 2.1 + 10i across c and −2.9 + 14i along c."]}, "run_times": {"this_property": ["r²SCAN single point with independent-particle optics (16 atoms, 180 k-points, 90-point k-mesh for the optics, 241 bands, k·p interpolation between the k-points): 2.0 min on 4 vCPUs (AMD EPYC)."]}}